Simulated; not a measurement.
{"title": "The resistivity that dilute B adds to TiSi2", "method": "Plane-wave PAW DFT in our DFT code, at 570 eV with a Fermi–Dirac smearing of 0.1 eV. In a small cell of 96 sites, r²SCAN relaxed each defect from one or more shaken starts with no symmetry, and the lowest end was searched for lower electronic and magnetic states in each functional but LAK, which is run without spin, and only where r²SCAN finds no moment. A moment that gains under 0.01 eV is dropped. That form, and up to two within 0.2 eV of it, were then relaxed with their symmetry held in a large cell of 192 sites at the crystal's own lattice, which chose between them. The resistivity is that of a lone defect in the infinite metal, to all orders in the large cell's self-consistent potential (on 3×3×3 k-points), and is averaged over its equivalent sites and orientations. One at.% is one defect for each 100 of the crystal's atoms. At the Ti site, a separate search in that small cell began with the guest in holes beside the empty site, or in the place of an unlike neighbour that had moved onto it. A few of its lowest new ends were further starts, and were ranked in the large cell too. One is taken if it's lower by about 0.02 eV or more. At the Ti site, a lower form of another sort, with the guest well off that site or a host atom off its own, is given separately, as a pair. Its gain is from the final runs, while the energies of the next lowest ends are the relaxations', so the two can differ. PBEsol, RPBE and LAK take the same structure, scaled to their own volume of the crystal. It's the cold, dilute limit, with no phonons, clusters or Kondo effect, and with no spin–orbit coupling unless that is named.", "our tests": "In our r²SCAN tests on about ten symmetric defects in six good metals, a denser mesh or a smearing of 0.04 eV changed the resistivity by at most 2%, and a cell of half the size by at most 4% (or 5% for one very weak scatterer). On 28 impurities' places, about twice as many fresh starts of the same kinds found nothing lower by more than about 0.01 eV, but other kinds of start often did. The functionals' spread is no bound on the error. Every guest between the sites also had a separate search, which began with it in a host atom's place. That found a lower form for about one in twelve, all in compounds, and their records give that form or tell of it. About half of all the guests between the sites also had a wider search in VASP, which led to a form lower than ours for about 4% of them, so some of the rest probably have one too. Where H, B, C, N, O, F, P, S, Cl or Ar stands for a host atom, it was also searched from farther off that site. That found a lower form or pair at about one site in five, as their records say. Other guests had that search only in a few roomy hosts. About 600 of the searched sites also had a wider search in VASP, which led to a still lower form or pair at about 4% of them, so some of the rest probably have one too.", "lab check": "This method passed its lab check on elemental metals. The main method differed from the measured residual resistivities of 67 solutes and vacancies, in 12 elemental metals, by 30% on average, where our limit for passing is 35%. The 6 vacancies were off by a factor of 1.6 on average (5 too high), and the 12 solutes in cobalt by a factor of 1.6 on average (11 too low). The worst was a magnetic solute, too low by a factor of 4.9 in r²SCAN, but within a quarter in three other functionals. The main method differed from 6 less certain values, among them Ru's only two, by a factor of 2.3 on average. We found no measurement for Rh, Ir or a compound.", "host": {"formula": "TiSi2", "structure": "C54", "space group": "Fddd (70)", "a, b and c in r²SCAN, Å": [4.779, 8.229, 8.523]}, "defects": [{"defect": "B between the sites", "the added resistivity in the dilute limit, in µΩ·cm per at.%, as a mean over directions": {"r²SCAN": 5.89, "PBEsol": 5.69, "RPBE": 5.85, "LAK": 5.96}, "the methods' range, as % of their mean": 5, "that resistivity along each axis, in r²SCAN": {"a": 4.81, "b": 5.61, "c": 7.24}, "that resistivity from the small cell, in r²SCAN": {"relaxed": 6.22}, "the relaxed defect, in r²SCAN": {"nearest atoms' distances from it, Å (and those of their sites in the perfect crystal)": ["2 Si at 2.00 (1.68)", "2 Si at 2.03 (1.79)", "2 Ti at 2.49 (2.56)"], "largest move of a host atom, Å": 0.32, "swelling of the crystal at a fixed number of sites, Å³, from the stress": 4.9, "Bader charge, e": -2.35, "host atoms' median Bader charges, e": {"Ti": 1.25, "Si": -0.62}}, "search": {"starts": 7, "of which ended in this form": 6, "next lowest ends, in r²SCAN": [{"eV higher, in the small cell": 2.48, "nearest atoms": {"Ti": 2, "Si": 4}, "shortest distance, Å": 1.96}]}}, {"defect": "B off the middle of the Ti site", "the added resistivity in the dilute limit, in µΩ·cm per at.%, as a mean over directions": {"r²SCAN": 25.4, "PBEsol": 25.4, "RPBE": 25.3, "LAK": 24.9}, "the methods' range, as % of their mean": 2, "that resistivity along each axis, in r²SCAN": {"a": 23.4, "b": 22.6, "c": 30.1}, "that resistivity from the small cell, in r²SCAN": {"relaxed": 25.0, "with the host's atoms left on their sites": 22.2}, "the relaxed defect, in r²SCAN": {"nearest atoms' distances from it, Å (and those of their sites in the perfect crystal)": ["1 Si at 2.09 (1.89)", "1 Si at 2.15 (2.03)", "1 Ti at 2.18 (2.14)", "1 Si at 2.25 (2.65)", "1 Si at 2.29 (2.40)", "1 Si at 2.30 (2.47)"], "largest move of a host atom, Å": 0.47, "distance from the site's middle, Å": 1.16, "swelling of the crystal at a fixed number of sites, Å³, from the stress": -1.5, "Bader charge, e": -1.33, "host atoms' median Bader charges, e": {"Ti": 1.25, "Si": -0.62}}, "search": {"starts": 8, "of which ended in this form": 3, "next lowest ends, in r²SCAN": [{"eV higher, in the large cell": 0.0, "nearest atoms": {"Si": 4, "Ti": 1}, "shortest distance, Å": 1.99}, {"eV higher, in the small cell": 0.26, "nearest atoms": {"Si": 4, "Ti": 1}, "shortest distance, Å": 1.98}, {"eV higher, in the small cell": 0.67, "nearest atoms": {"Si": 5, "Ti": 1}, "shortest distance, Å": 2.0}]}, "doubts": ["Some of these results are doubtful; see the notes after them."], "notes_on_the_results": {"doubts": ["In r²SCAN it's only metastable, since the same atoms are 1.01 eV lower as a pair: B in a hole 2.8 Å from a vacancy on the Ti site.", "Another form lies within 0.04 eV, and may be the real one."]}}, {"defect": "B on the Si site", "the added resistivity in the dilute limit, in µΩ·cm per at.%, as a mean over directions": {"r²SCAN": 1.39, "PBEsol": 1.35, "RPBE": 1.37, "LAK": 1.37}, "the methods' range, as % of their mean": 3, "that resistivity along each axis, in r²SCAN": {"a": 1.29, "b": 1.32, "c": 1.56}, "that resistivity from the small cell, in r²SCAN": {"relaxed": 1.4, "with the host's atoms left on their sites": 1.38}, "the relaxed defect, in r²SCAN": {"nearest atoms' distances from it, Å (and those of their sites in the perfect crystal)": ["2 Si at 2.34 (2.52)", "2 Ti at 2.48 (2.55)", "1 Si at 2.54 (2.67)", "2 Ti at 2.73 (2.73)", "2 Si at 2.74 (2.79)", "1 Ti at 2.74 (2.79)"], "largest move of a host atom, Å": 0.17, "swelling of the crystal at a fixed number of sites, Å³, from the stress": -6.0, "Bader charge, e": -0.91, "host atoms' median Bader charges, e": {"Ti": 1.25, "Si": -0.63}}, "search": {"starts": 7, "of which ended in this form": 5, "next lowest ends, in r²SCAN": [{"eV higher, in the large cell": 0.03, "nearest atoms": {"Si": 3, "Ti": 2}, "shortest distance, Å": 2.01}, {"eV higher, in the small cell": 2.4, "nearest atoms": {"Si": 3, "Ti": 3}, "shortest distance, Å": 2.0}]}, "doubts": ["Some of these results are doubtful; see the notes after them."], "notes_on_the_results": {"doubts": ["Another form lies within 0.04 eV, and may be the real one."]}}], "lower pairs": [{"defect": "B in a hole 2.8 Å from a vacancy on the Ti site", "the added resistivity in the dilute limit, in µΩ·cm per at.%, as a mean over directions": {"r²SCAN": 35.2, "PBEsol": 35.9, "RPBE": 35.2, "LAK": 34.3}, "the methods' range, as % of their mean": 5, "its energy less that of B off the middle of the Ti site, which has the same atoms, eV": {"r²SCAN": -1.01, "PBEsol": -0.73, "RPBE": -0.84}, "that resistivity along each axis, in r²SCAN": {"a": 34.9, "b": 32.0, "c": 38.8}, "that resistivity from the small cell, in r²SCAN": {"relaxed": 34.8, "with the host's atoms left on their sites": 36.9}, "the relaxed defect, in r²SCAN": {"nearest atoms' distances from it, Å (and those of their sites in the perfect crystal)": ["1 Si at 1.96 (1.58)", "1 Si at 1.99 (1.68)", "1 Si at 2.05 (1.84)", "1 Si at 2.07 (1.87)", "1 Ti at 2.45 (2.51)"], "largest move of a host atom, Å": 0.38, "distance from the site's middle, Å": 2.77, "swelling of the crystal at a fixed number of sites, Å³, from the stress": 2.4, "Bader charge, e": -2.36, "host atoms' median Bader charges, e": {"Ti": 1.25, "Si": -0.62}}, "search": {"starts": 10, "of which ended in this form": 1, "next lowest ends, in r²SCAN": [{"eV higher, in the large cell": 0.03, "nearest atoms": {"Si": 4, "Ti": 1}, "shortest distance, Å": 1.99}, {"eV higher, in the large cell": 0.98, "nearest atoms": {"Si": 5, "Ti": 1}, "shortest distance, Å": 2.09}, {"eV higher, in the large cell": 0.98, "nearest atoms": {"Si": 4, "Ti": 1}, "shortest distance, Å": 1.99}]}, "doubts": ["Some of these results are doubtful; see the notes after them."], "notes_on_the_results": {"doubts": ["Another form lies within 0.04 eV, and may be the real one."]}}], "where it sits": {"about": "Each place's energy over the lowest one's, in eV, with any host atom that it replaces returned to the crystal. Vibrations are left out, and this doesn't say how much dissolves. The energies depend on the host's chemical potentials, and are given at the two outer bounds, where one of its own point defects costs nothing. A compound that forms a second phase first can stop an eV or more short of either. A functional is left out if those defects lack it, or if in it they would form by themselves. A place that is lowest at both bounds is lowest at any composition, and otherwise these don't settle it.", "at the bound that is rich in Ti": {"between the sites": {"r²SCAN": 0.0, "PBEsol": 0.0, "RPBE": 0.0}, "off the middle of the Ti site": {"r²SCAN": 4.78, "PBEsol": 4.64, "RPBE": 4.34}, "on the Si site": {"r²SCAN": 0.38, "PBEsol": 0.24, "RPBE": 0.28}, "in a hole 2.8 Å from a vacancy on the Ti site": {"r²SCAN": 3.77, "PBEsol": 3.91, "RPBE": 3.51}}, "at the bound that is rich in Si": {"between the sites": {"r²SCAN": 0.0, "PBEsol": 0.0, "RPBE": 0.0}, "off the middle of the Ti site": {"r²SCAN": 1.12, "PBEsol": 1.11, "RPBE": 0.98}, "on the Si site": {"r²SCAN": 2.21, "PBEsol": 2.01, "RPBE": 1.96}, "in a hole 2.8 Å from a vacancy on the Ti site": {"r²SCAN": 0.11, "PBEsol": 0.38, "RPBE": 0.14}}, "halfway between those": {"between the sites": {"r²SCAN": 0.0, "PBEsol": 0.0, "RPBE": 0.0}, "off the middle of the Ti site": {"r²SCAN": 2.95, "PBEsol": 2.88, "RPBE": 2.66}, "on the Si site": {"r²SCAN": 1.29, "PBEsol": 1.13, "RPBE": 1.12}, "in a hole 2.8 Å from a vacancy on the Ti site": {"r²SCAN": 1.94, "PBEsol": 2.15, "RPBE": 1.82}}}, "series": ["The resistivity of B between the sites in conductors for wiring", "The resistivity of foreign atoms between the sites of TiSi2", "The resistivity of B in place of an atom in conductors for wiring", "The resistivity of foreign atoms on the Ti site of TiSi2", "The resistivity of foreign atoms on the Si site of TiSi2", "The resistivity of B paired with a vacancy or a displaced atom in conductors for wiring"], "structures, in r²SCAN": {"crystal": {"primitive vectors, Å": [[2.3894, 4.1146, 0.0], [-2.3894, 4.1146, 0.0], [2.3894, 0.0, 4.2614]], "atoms, Å": ["Ti 1.1947 6.172 2.1307", "Ti 0 4.1146 0", "Si 1.1947 0.7206 2.1307", "Si 1.1947 3.394 2.1307", "Si 0 1.3367 0", "Si 0 6.8926 0"], "supercell, in primitive vectors": [[2, 0, 2], [-4, 2, 2], [2, -4, -2]]}, "B between the sites": {"place in the crystal, Å": [-2.389, 4.115, 1.197], "nearest atoms, from there": ["B 0 0 0", "Si 1.421 0.872 1.106", "Si -1.421 -0.872 1.106", "Si -0.089 1.505 -1.365", "Si 0.089 -1.505 -1.365", "Ti 1.166 -1.999 0.917", "Ti -1.166 1.999 0.917", "Ti 2.334 0.001 -1.175", "Ti -2.334 -0.001 -1.175", "Ti 0 0 3.055", "Si 1.214 -0.692 -3.373", "Si -1.214 0.692 -3.373", "Si 1.2 3.415 0.925", "Si -1.2 -3.415 0.925", "Si -3.604 0.72 0.934", "Si 3.604 -0.72 0.934", "Si 2.394 2.789 -1.211", "Si -2.394 -2.789 -1.211", "Si 2.405 -2.792 -1.193", "Si -2.405 2.792 -1.193", "Si 2.396 -1.332 3.053", "Si -2.396 1.332 3.053", "Ti 1.21 2.066 -3.363", "Ti -1.21 -2.066 -3.363", "Si -0.002 -2.78 3.062", "Si 0.002 2.78 3.062"]}, "B off the middle of the Ti site": {"place in the crystal, Å": [1.195, 6.172, 2.131], "nearest atoms, from there": ["B 0.603 -0.888 0.445", "Si 1 -0.557 -1.741", "Si -1.143 -0.564 1.907", "Si 1.122 0.698 2.016", "Si -1.153 0.669 -2.079", "Si -2.377 1.365 0.017", "Si 2.402 1.425 -0.049", "Si -2.463 -1.325 -0.062", "Si -0.016 2.801 -0.007", "Si 0.001 -2.913 0.021", "Si 2.577 -1.47 0.109", "Ti -1.206 -2.087 -2.136", "Ti 1.228 -2.105 2.14", "Ti -1.205 2.107 2.152", "Ti 1.196 2.109 -2.162", "Si 1.202 -3.344 -2.129", "Si -1.198 3.385 -2.125", "Si 1.191 3.398 2.117", "Si -1.195 -3.419 2.167", "Si 3.574 0.727 -2.127", "Si -3.601 0.747 2.13", "Si -3.601 -0.698 -2.16", "Si 3.642 -0.731 2.186", "Si -0.011 -1.326 4.224", "Si -0.01 -1.313 -4.247", "Si -0.015 1.305 -4.252", "Si 0.007 1.318 4.252"]}, "B on the Si site": {"place in the crystal, Å": [1.195, 0.721, 2.131], "nearest atoms, from there": ["B 0 0.007 0", "Si -1.098 0.58 -1.991", "Si 1.098 0.58 1.991", "Ti -1.173 -0.699 2.071", "Ti 1.173 -0.699 -2.071", "Si 0 2.552 0", "Ti 2.385 1.327 -0.018", "Ti -2.385 1.327 0.018", "Ti 0 -2.732 0", "Si 2.353 -1.404 0.027", "Si -2.353 -1.404 -0.027", "Si -1.197 -2.061 -2.143", "Si 1.197 -2.061 2.143", "Si -1.203 2.07 2.132", "Si 1.203 2.07 -2.132", "Ti -1.188 3.385 -2.12", "Ti 1.188 3.385 2.12", "Si -3.585 0.616 2.131", "Si 3.585 0.616 -2.131", "Ti 3.582 -0.718 2.129", "Ti -3.582 -0.718 -2.129", "Si -1.189 -3.486 2.122", "Si 1.189 -3.486 -2.122", "Ti 0.005 1.329 4.239", "Ti -0.005 1.329 -4.239", "Si -0.009 -1.439 4.247", "Si 0.009 -1.439 -4.247"]}, "B in a hole 2.8 Å from a vacancy on the Ti site": {"place of the site that lost its atom, Å": [1.195, 6.172, 2.131], "nearest atoms, from there": ["Si 1.129 0.636 2.047", "Si -1.076 -0.608 2.107", "Si -0.844 0.725 -2.196", "Si 1.186 -0.665 -2.06", "Si -2.244 -1.46 0.15", "Si 2.397 -1.332 0.047", "Si 2.394 1.343 -0.021", "B -2.45 -0.015 -1.285", "Si 0.022 2.775 0.007", "Si 0.011 -2.798 0.003", "Si -2.478 1.472 0.152", "Ti -1.226 -2.015 -2.131", "Ti -1.186 2.095 2.174", "Ti 1.208 -2.095 2.165", "Ti 1.231 2.112 -2.16", "Si 1.187 -3.361 -2.123", "Si -1.18 3.378 -2.123", "Si 1.2 3.372 2.123", "Si -1.188 -3.391 2.133", "Si 3.594 0.732 -2.138", "Si 3.594 -0.721 2.148", "Si -3.595 0.695 2.173", "Si 0.034 -1.314 -4.239", "Si 0.023 1.309 4.265", "Si -0.004 -1.33 4.27", "Si 0.051 1.371 -4.335", "Ti -3.561 2.001 -2.111", "Si -3.869 -0.878 -2.332", "Ti -4.712 -0.004 -0.025", "Ti -2.38 0.005 -4.212"]}}, "run_times": ["r²SCAN relaxation of the perfect crystal in our DFT code (6 atoms): 26 s on 8 vCPUs (AMD EPYC).", "r²SCAN relaxations from several starts, without symmetry, in our DFT code, 5 runs (96 to 97 atoms): 451 to 2,627 s each on 16 vCPUs (AMD EPYC, Intel Xeon).", "r²SCAN search for lower electronic states in our DFT code, 4 runs (96 to 97 atoms): 371 to 617 s each on 16 vCPUs (AMD EPYC).", "PBEsol stresses of the perfect crystal, for its volume, in our DFT code (6 atoms): 46 s on 8 vCPUs (AMD EPYC).", "PBEsol search for lower electronic states in our DFT code, 4 runs (96 to 97 atoms): 198 to 339 s each on 16 vCPUs (AMD EPYC).", "RPBE stresses of the perfect crystal, for its volume, in our DFT code (6 atoms): 32 s on 8 vCPUs (AMD EPYC).", "RPBE search for lower electronic states in our DFT code, 4 runs (96 to 97 atoms): 206 to 331 s each on 16 vCPUs (AMD EPYC).", "r²SCAN relaxation in our DFT code, 7 runs (192 to 193 atoms): 356 to 903 s each on 16 vCPUs (AMD EPYC, Intel Xeon).", "r²SCAN residual resistivity in our DFT code, 11 runs (96 to 193 atoms): 188 to 696 s each on 16 vCPUs (AMD EPYC, Intel Xeon).", "PBEsol residual resistivity in our DFT code, 4 runs (192 to 193 atoms): 333 to 422 s each on 16 vCPUs (AMD EPYC).", "RPBE residual resistivity in our DFT code, 4 runs (192 to 193 atoms): 334 to 457 s each on 16 vCPUs (AMD EPYC).", "LAK stresses of the perfect crystal, for its volume, in our DFT code (6 atoms): 49 s on 8 vCPUs (AMD EPYC).", "LAK residual resistivity in our DFT code, 4 runs (192 to 193 atoms): 334 to 576 s each on 16 vCPUs (AMD EPYC, Intel Xeon).", "r²SCAN single point on the perfect supercell in our DFT code, 2 runs (96 to 192 atoms): 23 to 41 s each on 16 vCPUs (AMD EPYC).", "PBEsol single point on the perfect supercell in our DFT code (192 atoms): 27 s on 16 vCPUs (AMD EPYC).", "RPBE single point on the perfect supercell in our DFT code (192 atoms): 26 s on 16 vCPUs (AMD EPYC).", "r²SCAN stresses of the perfect crystal, for its volume, in our DFT code (6 atoms): 47 s on 8 vCPUs (AMD EPYC)."]}